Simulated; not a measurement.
{"formula": "MnCuAu6", "space_group": "C2/m", "property": "plasma frequency and Fermi velocity", "method": {"name": "r²SCAN", "program": "The DFT code and BoltzTraP2 26.3.1", "known_error": "In our tests on 28 metals, its plasma frequencies missed the measured ones by 13% in the median and were mostly too high, most of all in the magnets Fe and FeSn, at 1.7 and 2.6 times the measured."}, "notes": ["BoltzTraP2 interpolated the bands from 4888 irreducible k-points. The sums over the Fermi surface are at 300 K, without spin–orbit coupling. The plasma frequency is Drude's, unscreened. All electrons are taken to have one mean free path λ, which isn't calculated. Correlations that make electrons heavier are left out.", "These are the figures of the magnetic order that is given, and can change much with that order.", "The remaining notes are on the crystal's structure and ground state.", "r²SCAN can give a metal moments that are too large, or that the real one lacks, and can choose the wrong order."], "values": {"plasma_frequency_eV": 5.71, "rms_fermi_velocity_1e5_m_per_s": 8.2, "resistivity_times_mean_free_path_1e-16_ohm_m2": 13.1, "lowest_plasma_frequency_eV": 4.96, "highest_plasma_frequency_eV": 6.47, "resistivity_times_mean_free_path_along_best_axis_1e-16_ohm_m2": 10.6, "resistivity_times_mean_free_path_along_worst_axis_1e-16_ohm_m2": 17.0}, "structure": {"cell": {"a": 9.154, "b": 4.008, "c": 8.041, "beta": 116.17}, "sites": [["Mn", "2a", 0, 0, 0], ["Cu", "2c", 0, 0, 0.5], ["Au", "4i", 0.2492, 0, 0.3761], ["Au", "4i", 0.2511, 0, 0.8739], ["Au", "4i", 0.4994, 0, 0.2544]], "relaxed_in": "r²SCAN", "starting_structure": "a calculated one from the Alexandria database"}, "ground_state": {"method": "r²SCAN", "program": "dft", "energy_above_hull_meV_per_atom": 21, "magnetic_order": "antiferromagnetic"}, "notes_on_the_results": {"notes": ["The plasma frequency is 6.47 eV at 7° from a, 5.61 along b and 4.96 at 7° from the normal to the ab plane, with a root mean square of 5.71. On their own k-mesh, these sums have 0.31 states per eV and atom at the Fermi level.", "The resistivity times λ is 10.6 × 10⁻¹⁶ Ω m² at 8° from a, 13.1 along b and 17.0 at 8° from the normal to the ab plane, with a harmonic mean of 13.1."]}, "run_times": {"this_property": ["r²SCAN single point with band energies, 35 runs (16 atoms, 405 k-points, spin-polarised): from 57 s (bands at 212 k-points) to 1.9 min (bands at 305 k-points) on 16 vCPUs (AMD EPYC), summing to 54 min.", "BoltzTraP2, band interpolation and Boltzmann transport, 4 runs (16 atoms, 16 bands): from 12 s (88 irreducible k-points) to 30 s (1,748 irreducible k-points) on 4 vCPUs (AMD EPYC), summing to 83 s.", "BoltzTraP2, band interpolation and Boltzmann transport (16 atoms, 16 bands, 4,888 irreducible k-points): 69 s on 32 vCPUs (Intel Xeon).", "Together these used 15 vCPU-hours."]}}